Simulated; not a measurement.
{"formula": "MoRhPd2", "space_group": "P4mm", "property": "orbital make-up of the electronic states", "method": {"name": "r²SCAN, with Löwdin's projections of the states", "program": "our DFT code", "known_error": "In our tests on 61 crystals, our DFT code and VASP agreed within 0.05 eV on a centre and 1 point on a share nine times in ten, but another choice of orbitals often changes a share by 10 to 60% of itself, and typically moves a centre by 0.1 eV, or by 0.3 for an early metal's d and 0.7 for a metal's p."}, "notes": ["Our DFT code projects the states on free atoms' orbitals, made orthogonal by Löwdin's method, and our own script averages over energy, so counts and shares are approximate.", "A shell's centre is the mean energy of the middle 80% of its filled states, over all its element's atoms, and its marks are the means around their 10% and 90% points. Its count includes its share of the bonds, so a formally empty shell has one too.", "Energies are from the Fermi level, and states are counted down to −12 eV, or −17 for Mo 4d. A shell may have gaps between its marks, so its centre is a mean and needn't be a level. Weight in a distant band can pull a mark far out, and the centre too.", "Densities of states are of both spins, and are converged to about 5%, except beside narrow peaks and in dips. Those at the Fermi level are averaged over about 0.1 eV, so beside a steep edge they take in its tail.", "The rest of the states lies in shells that aren't named, such as most elements' outer s, or in no orbital, as between the atoms. Most metals' empty p shells aren't projected on, so their neighbours' counts and shares take in part of that weight."], "structure": {"cell": {"a": 2.749, "c": 7.802}, "sites": [["Mo", "1a", 0, 0, 0], ["Rh", "1b", 0.5, 0.5, 0.2286], ["Pd", "1a", 0, 0, 0.4879], ["Pd", "1b", 0.5, 0.5, 0.7493]], "relaxed_in": "r²SCAN", "starting_structure": "a calculated one from the Alexandria database"}, "values": {"filled_shells": {"Mo 4d": {"electrons_per_atom": 5.0, "centre_eV": -2.98, "lower_mark_eV": -5.4, "upper_mark_eV": -0.6}, "Rh 4d": {"electrons_per_atom": 8.2, "centre_eV": -3.03, "lower_mark_eV": -5.1, "upper_mark_eV": -0.8}, "Pd 4d": {"electrons_per_atom": 9.2, "centre_eV": -2.98, "lower_mark_eV": -5.0, "upper_mark_eV": -0.9}}, "states_at_the_fermi_level_per_eV_per_atom": 0.81, "mean_states_per_eV_per_atom_in_ranges_from_the_fermi_level": {"−1.5 to 0 eV": 1.19, "−0.3 to 0 eV": 0.8, "0 to 0.3 eV": 0.89, "0 to 1.5 eV": 0.72}, "shares_at_the_fermi_level_percent": {"Pd 4d": 33, "Mo 4d": 29, "Rh 4d": 26, "the rest": 12}, "states_at_the_fermi_level_per_eV_per_atom_of_its_element": {"Mo 4d": 0.94, "Rh 4d": 0.86, "Pd 4d": 0.53}}, "ground_state": {"method": "r²SCAN", "program": "our DFT code", "energy_above_hull_meV_per_atom": 50, "magnetic_order": "none"}, "notes_on_the_results": {"notes": ["Within 1.5 eV of the Fermi level the density of states, per eV and atom and averaged over about 0.1 eV, is highest (1.57) at −1.30 eV. Within 1.5 eV of the Fermi level it is lowest (0.52) at the upper end of that range."]}, "run_times": {"this_property": ["Our DFT code, r²SCAN single point with density of states (4 atoms, 845 k-points, 5,184-point k-mesh for the density of states): 57 s on 4 vCPUs (Intel Xeon)."]}}